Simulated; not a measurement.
{"formula": "NdN", "space_group": "Fm-3m", "property": "relaxed structure and ground state", "method": {"name": "vdW-DF3-opt2", "program": "VASP 6.6.1", "in_general": "The crystal is relaxed with density functional theory in VASP, a plane-wave PAW code, using vdW-DF3-opt2, a nonlocal van der Waals functional, with spin. DFT starts from a learned potential's guess (PET-MAD or PET-OMat) where that lies near the starting structure, and from the starting structure too where the guess goes far. A few collinear magnetic orders are tried wherever a moment survives, and the relaxation keeps the starting symmetry unless such an order lowers it. All this is at 0 K, for perfectly ordered crystals, without zero-point energy, spin–orbit coupling or a Hubbard U. VASP gives the energies, forces and stresses, and our own optimiser moves the atoms and the cell, with the stress corrected for the finite cutoff.", "caveats": ["Holding 4f in the core can leave false steps in formation energy against La and Lu, which keep it in the valence. We haven't measured them in vdW-DF3-opt2. A frozen 4f shell overstates the lanthanides' contraction. In our r²SCAN tests against measured cells, insulators' volumes were typically 2% too large with Pr or Nd and 1 to 2% too small with Dy to Tm, against 0.5% too large with Y, La or Lu.", "Our PAW files hold the 4f electrons of Nd in the core, as those of a trivalent ion, so its 4f moments and levels are left out unless a method treats that shell by name."]}, "notes": ["Nd is calculated as trivalent, with its 4f electrons held in the core, so their moment and levels are left out.", "Holding 4f in the core can leave false steps in formation energy against La and Lu, which keep it in the valence. We haven't measured them in vdW-DF3-opt2. A frozen 4f shell overstates the lanthanides' contraction. In our r²SCAN tests against measured cells, insulators' volumes were typically 2% too large with Pr or Nd and 1 to 2% too small with Dy to Tm, against 0.5% too large with Y, La or Lu."], "structure": {"cell": {"a": 5.132}, "sites": [["Nd", "4a", 0, 0, 0], ["N", "4b", 0.5, 0.5, 0.5]], "relaxed_in": "vdW-DF3-opt2", "starting_structure": "a measured one from the Crystallography Open Database", "before_relaxation": {"space_group": "Fm-3m", "cell": {"a": 5.132}, "sites": [["Nd", "4a", 0, 0, 0], ["N", "4b", 0.5, 0.5, 0.5]]}}, "values": {"volume_Å3_per_atom": 16.9, "density_g_per_cm3": 7.77, "formation_energy_eV_per_atom": -1.559, "band_gap_eV": 0.0, "magnetic_order_without_4f_moments": "none"}, "measured": ["Measured at an unlisted temperature: a = 5.132 Å (Monatshefte für Chemie 111, 945, 1980; COD 1537963). The relaxed volume is the same."], "notes_on_the_results": {"notes": ["Relaxed NdN: space group Fm-3m, 2 atoms in the primitive cell, 16.90 Å³ per atom, 7.77 g/cm³", "Neighbours: Nd has 6 N at 2.57 Å and 12 Nd at 3.63 Å [NdN₆ octahedron]. N has 6 Nd at 2.57 Å.", "Formation energy: −1.559 eV per atom, from double hcp Nd (space group P6_3/mmc) and N₂ molecules.", "Magnetism: no moments. No lower state came from starting with parallel spins. Nd's 4f moment is left out, since its 4f electrons are held in the core.", "Band gap (vdW-DF3-opt2): none, as the valence and conduction bands overlap, by at least 0.09 eV. The density of states at the Fermi level, averaged over about 0.1 eV, is 0.03 per eV per atom."]}, "run_times": {"this_calculation": ["VASP, vdW-DF3-opt2 single point, 3 runs (2 atoms, light settings): from 8 s (5×5×5 k-mesh, spin-polarised) to 13 s (11×11×11 k-mesh, spin-polarised) on 16 vCPUs (AMD EPYC), summing to 32 s.", "The learned potential PET-OMat, finite-difference Hessian to precondition DFT's relaxation, 2 runs (2 atoms): 11 s each on 4 vCPUs (AMD EPYC).", "VASP, vdW-DF3-opt2 relaxation, 2 runs (2 atoms, 3 steps): 30 s (11×11×11 k-mesh) and 38 s (15×15×15 k-mesh) on 16 vCPUs (AMD EPYC).", "VASP, vdW-DF3-opt2 single point with band energies (2 atoms, 11×11×11 k-mesh, bands at 497 k-points): 39 s on 16 vCPUs (AMD EPYC).", "Together these used 39 vCPU-minutes."]}}